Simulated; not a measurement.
{"formula": "HfPdGa2", "space_group": "Cmcm", "property": "electric field gradients and quadrupole couplings", "method": {"name": "r²SCAN", "program": "our DFT code", "known_error": "In our tests on 74 crystals, 83 quadrupole couplings of various elements lay typically 10% from the measured ones, and within 25% four times in five, though small ones can be far off."}, "notes": ["The gradients are for atoms at rest. Vzz is the tensor's principal value of largest size. A coupling is the size of eQVzz/h, for the isotope's tabulated quadrupole moment Q (Stone, IAEA, INDC(NDS)-0833, 2021).", "Spin–orbit coupling is left out, which can move the gradients at and beside Hf. In our tests it moved some heavy elements' by next to nothing, and Bi's in Bi₂Se₃ by over half.", "The gradient at Pd is what is left of large parts that cancel. In our repeats of gradients over 0.3 × 10²¹ V/m² that passed our other checks, our DFT code's and VASP's sizes differed by over a quarter at 3 of 36 sites of Pd and 12 of 55 of Pt."], "caution": "Some of these results are doubtful; see the notes after them.", "values": {"sites": {"Hf": {"Vzz_1e21_V_per_m2": -3.2, "asymmetry": 0.28, "isotope": "177Hf", "quadrupole_coupling_size_MHz": 261, "highest_NQR_line_MHz": 55.5}, "Pd": {"Vzz_1e21_V_per_m2": 4.61, "asymmetry": 0.26, "isotope": "105Pd", "quadrupole_coupling_size_MHz": 73.6, "highest_NQR_line_MHz": 21.8}, "Ga": {"Vzz_1e21_V_per_m2": 3.49, "asymmetry": 0.39, "Vzz_axis": "along b", "isotope": "69Ga", "quadrupole_coupling_size_MHz": 14.4, "highest_NQR_line_MHz": 7.39}}}, "structure": {"cell": {"a": 4.204, "b": 9.9, "c": 6.321}, "sites": [["Hf", "4c", 0, 0.0772, 0.25], ["Pd", "4c", 0, 0.7927, 0.25], ["Ga", "8f", 0, 0.3766, 0.0483]], "relaxed_in": "r²SCAN", "starting_structure": "a calculated one from the Alexandria database"}, "ground_state": {"method": "r²SCAN", "program": "our DFT code", "energy_above_hull_meV_per_atom": 16, "magnetic_order": "none"}, "notes_on_the_results": {"notes": ["By Löwdin's projections, Ga's p orbital along the axis of Vzz holds 0.74 electrons, and the two across it 0.85 each on average. These counts move charge from anions to cations, so they compare only between sites with like neighbours, and to about 0.03 electron. In our tests an imbalance of under 0.2 electron followed the gradient poorly.", "At Hf and Pd, a coarser mesh of k-points may change the gradient by up to a quarter, or by 0.04 × 10²¹ V/m² where it is small.", "The remaining notes are on the crystal's structure and ground state.", "The crystal lies 16 meV per atom above another structure of this formula, one from Alexandria in space group Pnma."]}, "run_times": {"this_property": ["Our DFT code, r²SCAN single point with electric field gradients, 2 runs (8 atoms): 11 s (1,350 k-points) and 44 s (3,000 k-points) on 16 vCPUs.", "Our DFT code, r²SCAN single point (8 atoms, 648 k-points): 78 s on 4 vCPUs (Intel Xeon).", "Together these used 20 vCPU-minutes."]}}